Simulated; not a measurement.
{"formula": "C15H12AgN3O3S", "space_group": "P-1", "property": "effective masses", "method": {"name": "r²SCAN+rVV10 without spin–orbit coupling or phonons, as the bare bands' conductivity masses, averaged over each edge's carriers at 300 K", "program": "The DFT code and BoltzTraP2 26.3.1"}, "notes": ["A carrier's mass is the harmonic mean over directions.", "The distance to the next band is the least at one k-point, among the states within 0.1 eV of the edge.", "A density-of-states mass gives the effective density of states at 300 K, and can lie under the conductivity mass where a band isn't parabolic.", "Coordinates of k are in the reciprocal axes of the conventional cell.", "The remaining notes are on the crystal's structure and ground state.", "r²SCAN+rVV10 puts Cu's and Ag's filled d levels too high, so such a compound's gap is typically 0.6 to 1.1 eV too narrow, and can close."], "structure": {"cell": {"a": 9.659, "b": 9.411, "c": 10.021, "alpha": 115.45, "beta": 112.41, "gamma": 98.56}, "sites": [["Ag", "2i", 0.1389, 0.1718, 0.2677], ["C", "2i", 0.0324, 0.5916, 0.7895], ["C", "2i", 0.1166, 0.4852, 0.7704], ["C", "2i", 0.1291, 0.7108, 0.6696], ["C", "2i", 0.2125, 0.4924, 0.6962], ["C", "2i", 0.22, 0.6111, 0.6478], ["C", "2i", 0.2299, 0.7614, 0.2791], ["C", "2i", 0.2616, 0.8844, 0.4367], ["C", "2i", 0.3247, 0.662, 0.2655], ["C", "2i", 0.3374, 0.0188, 0.1347], ["C", "2i", 0.3952, 0.9175, 0.5852], ["C", "2i", 0.4293, 0.0409, 0.7492], ["C", "2i", 0.4381, 0.9294, 0.1106], ["C", "2i", 0.4544, 0.4284, 0.6178], ["C", "2i", 0.4552, 0.6883, 0.4073], ["C", "2i", 0.4984, 0.8242, 0.5714], ["O", "2i", 0.0537, 0.1433, 0.9606], ["O", "2i", 0.0778, 0.0543, 0.7342], ["O", "2i", 0.2698, 0.2756, 0.9757], ["N", "2i", 0.036, 0.7026, 0.7388], ["N", "2i", 0.1352, 0.1587, 0.8903], ["N", "2i", 0.3657, 0.1369, 0.2863], ["H", "2i", 0.0423, 0.4098, 0.1529], ["H", "2i", 0.1087, 0.3965, 0.8114], ["H", "2i", 0.1293, 0.8013, 0.63], ["H", "2i", 0.1306, 0.7399, 0.1649], ["H", "2i", 0.1853, 0.9575, 0.4494], ["H", "2i", 0.2272, 0.9911, 0.0262], ["H", "2i", 0.2916, 0.6244, 0.5901], ["H", "2i", 0.2952, 0.5596, 0.1412], ["H", "2i", 0.3496, 0.1092, 0.7625], ["H", "2i", 0.3915, 0.432, 0.5035], ["H", "2i", 0.4087, 0.8368, -0.0173], ["H", "2i", 0.4629, 0.4443, 0.2727], ["S", "2i", 0.3073, 0.3478, 0.6651]], "relaxed_in": "r²SCAN+rVV10", "starting_structure": "a measured one from the Crystallography Open Database"}, "values": {"electron_mass_mₑ": 7.8, "electron_masses_by_direction_mₑ": {"at 13° from [111]": 5.5, "at 4° from [10−1]": 6.8, "at 12° from b": 18}, "electron_density_of_states_mass_mₑ": 7.3, "effective_density_of_conduction_states_at_300_K_per_cm3": 4.9e+20, "conduction_bottom_at": "near k = (0.42, 0.31, −0.15)", "distance_to_the_next_conduction_band_eV": 0.0, "hole_mass_mₑ": 15, "hole_masses_by_direction_mₑ": {"at 20° from [011]": 8.7, "at 12° from the normal to the bc plane": 20, "at 15° from b": 33}, "hole_density_of_states_mass_mₑ": 8.8, "effective_density_of_valence_states_at_300_K_per_cm3": 6.6e+20, "valence_top_at": "zone-boundary point k = (0, 0.5, 0)", "distance_to_the_next_valence_band_eV": 0.01}, "ground_state": {"method": "r²SCAN+rVV10", "program": "dft", "energy_above_hull_meV_per_atom": 347, "magnetic_order": "none"}, "notes_on_the_results": {"notes": ["The remaining notes are on the crystal's structure and ground state.", "Its volume ends 6% smaller than in the measured structure from which it began. The calculation leaves out thermal and zero-point expansion."], "on_the_method": {"known_error": "We have no test on crystals of molecules or on bands as narrow as its electrons' and holes', whose masses depend strongly on the functional, and whose real carriers often hop as small polarons."}}, "run_times": {"this_property": ["r²SCAN+rVV10 single point with band energies, 6 runs (70 atoms, 3×3×3 k-mesh): from 12 s (bands at 1 k-point) to 2.6 min (bands at 320 k-points) on 16 vCPUs (Intel Xeon), summing to 8.5 min.", "BoltzTraP2, band interpolation and Boltzmann transport (70 atoms, 6 bands, 294 irreducible k-points): 5 s on 4 vCPUs (AMD EPYC).", "Together these used 2.3 vCPU-hours."]}}